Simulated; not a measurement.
{"formula": "Ir2GeSb", "space_group": "Pmc2_1", "property": "electric field gradients and quadrupole couplings", "method": {"name": "r²SCAN", "program": "dft", "known_error": "These runs use's own PAW data, which differ from the ground state's."}, "notes": ["The gradients are for atoms at rest. Vzz is the tensor's principal value of largest size. A coupling is the size of eQVzz/h, for the isotope's tabulated quadrupole moment Q (Stone, IAEA, INDC(NDS)-0833, 2021). A site's number counts its element's sites in the structure's order.", "Spin–orbit coupling is left out, which can move the gradients at and beside Ir and Sb. In our tests it moved some heavy elements' by next to nothing, and Bi's in Bi₂Se₃ by over half."], "caution": "Some of these results are doubtful; see the notes after them.", "structure": {"cell": {"a": 3.791, "b": 6.469, "c": 5.685}, "sites": [["Ir", "2a", 0, 0.0718, 0], ["Ir", "2b", 0.5, 0.469, 0.0233], ["Ge", "2a", 0, 0.3539, 0.7243], ["Sb", "2b", 0.5, 0.1612, 0.329]], "relaxed_in": "r²SCAN", "starting_structure": "a calculated one from the Open Quantum Materials Database"}, "values": {"sites": {"Ir1": {"Vzz_1e21_V_per_m2": 12.3, "asymmetry": 0.12, "Vzz_axis": "along a", "isotope": "191Ir", "quadrupole_coupling_size_MHz": 243, "highest_NQR_line_MHz": 122}, "Ir2": {"Vzz_1e21_V_per_m2": 12.6, "asymmetry": 0.67, "Vzz_axis": "along a", "isotope": "191Ir", "quadrupole_coupling_size_MHz": 248, "highest_NQR_line_MHz": 133}, "Ge": {"Vzz_1e21_V_per_m2": 16.1, "asymmetry": 0.54, "isotope": "73Ge", "quadrupole_coupling_size_MHz": 76.1, "highest_NQR_line_MHz": 12.4}, "Sb": {"Vzz_1e21_V_per_m2": -10.2, "asymmetry": 0.91, "isotope": "121Sb", "quadrupole_coupling_size_MHz": 134, "highest_NQR_line_MHz": 35.9}}}, "ground_state": {"method": "r²SCAN", "program": "dft", "energy_above_hull_meV_per_atom": 42, "magnetic_order": "none"}, "notes_on_the_results": {"notes": ["By Löwdin's projections in the DFT code, Ir1's d orbitals hold 8.21 electrons, and dxy + dx²−y² − (dxz + dyz)/2 − dz² is −0.02, with z along the axis of Vzz; Ir2's d orbitals hold 8.15 electrons, and dxy + dx²−y² − (dxz + dyz)/2 − dz² is −0.04, with z along the axis of Vzz. These counts move charge from anions to cations, so they compare only between sites with like neighbours, and to about 0.03 electron. A positive imbalance makes Vzz more positive, but uneven p orbitals, which aren't counted, often outweigh it.", "The gradient at Ir1 and Ir2 is less sure than the known error says.", "At Ge and Sb, a coarser mesh of k-points may change the gradient by up to a quarter, or by 0.04 × 10²¹ V/m² where it is small.", "Where the asymmetry is near 1, Vzz's sign and axis say little."]}, "run_times": {"this_property": ["r²SCAN single point with electric field gradients (8 atoms, 2,700 k-points): 4.3 min on 4 vCPUs (Intel Xeon).", "r²SCAN single point with electric field gradients on a coarser k-mesh as a check (8 atoms, 1,344 k-points): 1.9 min on 4 vCPUs (Intel Xeon).", "r²SCAN single point (8 atoms, 648 k-points): 57 s on 4 vCPUs (AMD EPYC).", "Together these used 29 vCPU-minutes."]}}